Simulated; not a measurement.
{"formula": "VW", "space_group": "Imma", "property": "relaxed structure and formation energy", "method": {"name": "r²SCAN", "program": "our DFT code", "known_error": "On alloys and other crystals with few anions or none in our tests, it missed measured formation enthalpies by 0.05 eV per atom and volumes by 1.5% on average. Its competing phases and elements may have used any of our builds. Put on one zero, their energies agreed within 0.13 meV per atom in nine of ten, but about one magnetic run in fifty ended in another state."}, "notes": ["A learned potential took the relaxation's first steps, and DFT finished it. No distortion of lower symmetry was looked for, except any that an order of spins or orbitals brings, so the crystal may be unstable against one.", "The values with spin–orbit coupling rest on a further run, with no atom moved. All the others leave it out. In our tests on six compounds, our DFT code and VASP differed by 0.01 eV per atom on average in the coupling's effect on the formation energy.", "The hull is built from a list of measured and predicted phases of these elements, in the same method. Most of those were relaxed by a learned potential and then loosely by DFT, which in a few left the potential's cell as it was.", "In our tests the cohesive energies of 22 transition metals missed by 0.4 eV per atom on average, and a compound carries its elements' errors in proportion.", "The states at the Fermi level are averaged over about 0.1 eV.", "The formation energy is relative to bcc V and bcc W."], "values": {"formation_energy_eV_per_atom": -0.084, "energy_above_hull_meV_per_atom": 0, "cohesive_energy_eV_per_atom": 6.4, "band_gap_eV": 0.0, "states_at_fermi_level_per_eV_per_atom": 0.83, "unenhanced_sommerfeld_coefficient_mJ_per_K2_per_mol_of_atoms": 1.97, "density_g_per_cm3": 13.44, "volume_Å3_per_atom": 14.5, "magnetic_order": "none", "formation_energy_with_spin_orbit_eV_per_atom": -0.072, "band_gap_with_spin_orbit_eV": 0.0, "states_at_fermi_level_with_spin_orbit_per_eV_per_atom": 0.83, "dimensions_of_bonding": 3, "is_polar": false, "nearest_neighbours_Å": {"V–W": 2.64}, "neighbours": {"V": "8 W (4 at 2.64, 2 at 2.67 and 2 at 3.08 Å) and 6 V (2 at 2.69, 2 at 3.06 and 2 at 3.08 Å)", "W": "8 V (4 at 2.64, 2 at 2.67 and 2 at 3.08 Å) and 6 W (2 at 2.68, 2 at 3.07 and 2 at 3.08 Å)"}, "lowest_mixture_of_other_formulas": [{"formula": "V4W5", "space_group": "C2/m", "share_of_atoms": 0.75, "formation_energy_eV_per_atom": -0.09, "structure_is_from": "OQMD"}, {"formula": "V2W", "space_group": "P-3m1", "share_of_atoms": 0.25, "formation_energy_eV_per_atom": -0.06, "structure_is_from": "Alexandria"}], "energy_above_that_mixture_meV_per_atom": -1}, "structure": {"cell": {"a": 3.077, "b": 4.302, "c": 8.763}, "sites": [["V", "4e", 0, 0.25, 0.1244], ["W", "4e", 0, 0.25, 0.6247]], "relaxed_in": "r²SCAN", "before_relaxation": {"source": "a calculated one from the Open Quantum Materials Database", "space_group": "Imma", "cell": {"a": 3.084, "b": 4.325, "c": 8.776}, "sites": [["V", "4e", 0, 0.25, 0.1248], ["W", "4e", 0, 0.25, 0.6243]]}}, "notes_on_the_results": {"notes": ["Another structure of this formula, one from the Materials Project in space group Cmmm, lies 14 meV per atom above the crystal.", "The relaxed crystal is itself among the listed phases, one from OQMD.", "No lower state came from starting with parallel or opposed spins."]}, "run_times": {"relaxation_and_ground_state": ["The learned potential PET-OMat, first guess at the structure, which DFT may not use (4 atoms): 10 s on 4 vCPUs (AMD EPYC).", "Our DFT code, r²SCAN single point, 11 runs: from 5 s (4 atoms, 160 k-points, spin-polarised) to 26 s (8 atoms, 288 k-points, spin-polarised, light settings) on 4 vCPUs, summing to 2.4 min.", "Our DFT code, r²SCAN relaxation (4 atoms, 648 k-points, 6 steps): 12 s on 4 vCPUs (AMD EPYC).", "Our DFT code, r²SCAN relaxation (4 atoms, 3,888 k-points, 7 steps): 19 s on 16 vCPUs (Intel Xeon).", "Our DFT code, r²SCAN single point with band energies (4 atoms, 960 k-points, bands at 588 k-points): 20 s on 4 vCPUs (AMD EPYC).", "Our DFT code, r²SCAN single point with density of states (4 atoms, 3,087 k-points): 10 s on 16 vCPUs (AMD EPYC).", "Our DFT code, r²SCAN+SOC single point with density of states (4 atoms, 3,087 k-points): 26 s on 16 vCPUs (AMD EPYC).", "Together these used 27 vCPU-minutes."]}}